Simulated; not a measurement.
{"formula": "Y2Sc4S9", "space_group": "P-3c1", "property": "large polarons", "method": {"name": "r²SCAN, by Fröhlich's model and Feynman's solution of it, from the band masses, the Born charges and the vibrations at Γ", "program": "dft", "known_error": "In our tests on six simple semiconductors and halides, the electrons' coupling lay within 20% of the value that follows from measurements in five (listed by Devreese, arXiv:cond-mat/0004497) and was half of it in CuCl (whose measured phonon we took from memory), and holes, edges of d or f bands and compounds of Pb, Bi or Po weren't tested."}, "notes": ["Masses are in electron masses, at the polar phonons' energy from each band edge, and α is the Fröhlich coupling. The model leaves out short-range forces, which can trap a carrier whatever its α.", "Here k is in the reciprocal vectors of the cell that is given.", "The remaining notes are on the crystal's structure and ground state.", "The gap in r²SCAN is typically 20 to 30% too narrow, by our tests."], "structure": {"cell": {"a": 6.603, "c": 17.906}, "sites": [["Y", "4c", 0, 0, 0.1485], ["Sc", "4d", "1/3", "2/3", 0.0118], ["Sc", "4d", "1/3", "2/3", 0.3191], ["S", "6f", 0.318, 0, 0.25], ["S", "12g", 0.0241, 0.3773, 0.9172]], "relaxed_in": "r²SCAN", "starting_structure": "a calculated one from the Alexandria database"}, "values": {"electron_frohlich_coupling": 2.28, "electron_polaron_binding_meV": 106, "electron_polaron_mass_m_e": 2.9, "hole_frohlich_coupling": 1.41, "hole_polaron_binding_meV": 65, "hole_polaron_mass_m_e": 1.0, "mean_longitudinal_polar_phonon_meV": 45}, "ground_state": {"method": "r²SCAN", "program": "dft", "energy_above_hull_meV_per_atom": 52, "magnetic_order": "none"}, "notes_on_the_results": {"notes": ["ε∞ is 6.73 and ε₀ is 19.0, and 1/ε∞ − 1/ε₀, as a mean over directions, is 0.0960. The longitudinal polar modes that screen most lie at about 47 meV.", "Electrons, at a point near k = (0.31, 0.31, 0): the conductivity mass is 1.8, and α uses ⟨√m⟩² = 1.9, over 2 bands. Summed over the polar modes, α is 2.28, and with a mean phonon of 45 meV the length √(ħ/2mω) is 6.8 Å. The polaron is bound by 106 meV, and its mass is 2.9. The bands' mixing, which is left out, would make the polaron heavier. By direction and band, the masses run from about 0.80 to 3.1 or more, so one mass stands for them only roughly.", "Holes, at Γ: the conductivity mass is 0.76, and α uses ⟨√m⟩² = 0.70. Summed over the polar modes, α is 1.41, and with a mean phonon of 45 meV the length √(ħ/2mω) is 10.9 Å. The polaron is bound by 64.7 meV, and its mass is 1.0. With the band's anisotropy, the coupling adds to the polaron's mass, to first order, as α = 1.56 would in a round band. By direction and band, the masses run from about 0.28 to 1.0 or more, so one mass stands for them only roughly.", "Each band within 0.12 eV of an edge is calculated out to 0.4 Å⁻¹ from it, and interpolated smoothly between the calculated directions. The conductivity mass is from the carriers' mean squared speed in those bands, by Boltzmann's weights. Their kT is set to two fifths of the phonons' energy, so that a parabolic band's current would be carried at that energy.", "For the coupling and the range of masses, a band is taken as a parabola in each direction, which understates α and the polaron's mass where it flattens further out. Where it doesn't reach the phonons' energy, the parabola is fitted where it comes nearest to that, and is rough. In the coupling, a split-off band counts by its Boltzmann factor at 300 K, or is left out if it's over 0.04 eV away and flat in some direction. A polaron's mass is the conductivity mass times the factor that Feynman's whole solution gives for the ellipsoid that best fits its band."]}, "run_times": {"this_property": ["r²SCAN DFPT Γ-point phonons, permittivity and Born charges with their ground state (30 atoms, 36 k-points, further k-points of its own for the field's response): 3.5 min on 16 vCPUs (Intel Xeon).", "r²SCAN single point with band energies, 2 runs (30 atoms, 36 k-points): 43 s (bands at 56 k-points) and 83 s (bands at 197 k-points) on 16 vCPUs (Intel Xeon).", "r²SCAN single point with band energies (30 atoms, 36 k-points, bands at 1 k-point): 18 s on 4 vCPUs (Intel Xeon).", "Together these used 91 vCPU-minutes."]}}